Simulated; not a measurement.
{"formula": "TaMo3Se2S6", "space_group": "Pmm2", "property": "relaxed structure and formation energy", "method": {"name": "r²SCAN+rVV10", "program": "dft", "known_error": "On layered crystals in our tests, it missed measured formation enthalpies by 0.08 eV per atom and volumes by 1.9% on average. Its competing phases and elements may have used any of our builds. Put on one zero, their energies agreed within 0.13 meV per atom in nine of ten, but about one magnetic run in fifty ended in another state."}, "notes": ["A learned potential took the relaxation's first steps, and DFT finished it. No distortion of lower symmetry was looked for, except any that an order of spins or orbitals brings, so the crystal may be unstable against one.", "The values with spin–orbit coupling rest on a further run, with no atom moved. All the others leave it out.", "The hull is built from a list of measured and predicted phases of these elements, in the same method. Most of those were relaxed by a learned potential and then loosely by DFT, which in a few left the potential's cell as it was.", "In our tests the cohesive energies of 22 transition metals missed by 0.4 eV per atom on average, and a compound carries its elements' errors in proportion.", "The states at the Fermi level are averaged over about 0.1 eV.", "A label such as Mo1 counts that element's sites, in the structure's order.", "The formation energy is relative to bcc Ta, bcc Mo, trigonal Se and orthorhombic S₈.", "Our list of phases has no other structure of this formula, so none was compared."], "structure": {"cell": {"a": 3.251, "b": 12.457, "c": 5.629}, "sites": [["Ta", "1a", 0, 0, 0], ["Mo", "1b", 0, 0.5, 0.3292], ["Mo", "1c", 0.5, 0, 0.5049], ["Mo", "1d", 0.5, 0.5, 0.8414], ["Se", "2h", 0.5, 0.3664, 0.5026], ["S", "2g", 0, 0.1231, 0.3398], ["S", "2g", 0, 0.3767, 0.0016], ["S", "2h", 0.5, 0.1253, 0.8336]], "relaxed_in": "r²SCAN+rVV10", "before_relaxation": {"source": "a calculated one, made by putting other elements into a structure from the Materials Project or the Crystallography Open Database and relaxing it with the learned potential PET-OMat", "space_group": "Pmm2", "cell": {"a": 3.271, "b": 13.952, "c": 5.645}, "sites": [["Ta", "1a", 0, 0, 0], ["Mo", "1b", 0, 0.5, 0.3396], ["Mo", "1c", 0.5, 0, 0.5013], ["Mo", "1d", 0.5, 0.5, 0.8507], ["Se", "2h", 0.5, 0.3793, 0.512], ["S", "2g", 0, 0.1103, 0.3371], ["S", "2g", 0, 0.3897, 0.0113], ["S", "2h", 0.5, 0.1121, 0.8304]]}}, "values": {"formation_energy_eV_per_atom": -0.984, "energy_above_hull_meV_per_atom": 3, "cohesive_energy_eV_per_atom": 5.17, "band_gap_eV": 0.0, "states_at_fermi_level_per_eV_per_atom": 0.21, "unenhanced_sommerfeld_coefficient_mJ_per_K2_per_mol_of_atoms": 0.51, "density_g_per_cm3": 5.97, "volume_Å3_per_atom": 19.0, "magnetic_order": "none", "formation_energy_with_spin_orbit_eV_per_atom": -0.982, "band_gap_with_spin_orbit_eV": 0.0, "states_at_fermi_level_with_spin_orbit_per_eV_per_atom": 0.22, "dimensions_of_bonding": 2, "is_polar": true, "nearest_neighbours_Å": {"Mo–S": 2.4, "Ta–S": 2.44, "Mo–Se": 2.52}, "neighbours": {"Ta": "6 S (4 at 2.44 and 2 at 2.45 Å), 4 Mo (2 at 3.23 and 2 at 3.27 Å) and 2 Ta at 3.25 Å [TaS₆ trigonal prism]", "Mo1": "2 S at 2.40 Å, 4 Se at 2.52 Å and 6 Mo (2 at 3.19, 2 at 3.25 and 2 at 3.31 Å) [MoS₂Se₄ trigonal prism]", "Mo2": "6 S at 2.42 Å, 4 Ta (2 at 3.23 and 2 at 3.27 Å) and 2 Mo at 3.25 Å [MoS₆ trigonal prism]", "Mo3": "4 S at 2.41 Å, 2 Se at 2.53 Å and 6 Mo (2 at 3.19, 2 at 3.25 and 2 at 3.31 Å) [MoS₄Se₂ trigonal prism]", "Se": "3 Mo (2 at 2.52 and 1 at 2.53 Å)", "S1": "2 Mo at 2.42 Å and 1 Ta at 2.45 Å", "S2": "3 Mo (1 at 2.40 and 2 at 2.41 Å)", "S3": "1 Mo at 2.42 Å and 2 Ta at 2.44 Å"}, "lowest_mixture_of_other_formulas": [{"formula": "Mo3Se4S2", "space_group": "Cmcm", "share_of_atoms": 0.375, "formation_energy_eV_per_atom": -0.834, "structure_is_from": "our own calculations"}, {"formula": "MoS2", "space_group": "P6_3/mmc", "share_of_atoms": 0.312, "formation_energy_eV_per_atom": -0.991, "structure_is_from": "the Materials Project"}, {"formula": "Ta4MoS10", "space_group": "Cm", "share_of_atoms": 0.312, "formation_energy_eV_per_atom": -1.167, "structure_is_from": "the Materials Project"}], "energy_above_that_mixture_meV_per_atom": 3}, "notes_on_the_results": {"notes": ["Through its 6 S, Ta shares edges with 2 Ta and 4 Mo. Through its 4 Se and 2 S, Mo1 shares edges with 6 Mo. Through its 6 S, Mo2 shares edges with 4 Ta and 2 Mo. Through its 2 Se and 4 S, Mo3 shares edges with 6 Mo.", "The strongest bonds, judged by their lengths, form layers, and the shortest contact between those is Se–S at 3.54 Å.", "No lower state came from starting with parallel or opposed spins.", "Its Fermi level lies about 0.9 eV below a gap of about 0.4 eV, with 1 hole between them for every 12 atoms."]}, "run_times": {"relaxation_and_ground_state": ["The learned potential PET-MAD, first guess at the structure, which DFT may not use (12 atoms): 17 s on 4 vCPUs (Intel Xeon).", "r²SCAN+rVV10 single point (12 atoms, 40 k-points, spin-polarised): 4 s on one H100 GPU.", "r²SCAN+rVV10 single point, 9 runs (light settings): from 14 s (12 atoms, 160 k-points, spin-polarised) to 2.3 min (24 atoms, 80 k-points, spin-polarised) on 4 vCPUs, summing to 10 min.", "r²SCAN+rVV10 single point, 2 runs (spin-polarised, light settings): 12 s (12 atoms, 160 k-points) and 41 s (24 atoms, 96 k-points) on 16 vCPUs.", "r²SCAN+rVV10 relaxation (12 atoms, 160 k-points, 8 steps): 46 s on 16 vCPUs (Intel Xeon).", "r²SCAN+rVV10 relaxation (12 atoms, 180 k-points, 6 steps): 29 s on 4 vCPUs (AMD EPYC 9R45).", "r²SCAN+rVV10 relaxation (12 atoms, 396 k-points, 5 steps): 4 s on one H100 GPU.", "r²SCAN+rVV10 single point with band energies (12 atoms, 216 k-points, bands at 202 k-points): 13 s on 16 vCPUs (AMD EPYC).", "r²SCAN+rVV10 single point with density of states (12 atoms, 135 k-points, 1,080-point k-mesh for the density of states): 62 s on 4 vCPUs (Intel Xeon Platinum 8488C).", "r²SCAN+rVV10+SOC single point with density of states (12 atoms, 135 k-points, 1,080-point k-mesh for the density of states): 5 s on one H100 GPU.", "Together these used 77 vCPU-minutes and 13 s of an H100."]}}